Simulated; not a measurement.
{"formula": "AgIn3P2Te2", "space_group": "P-4m2", "property": "point defect", "of": {"defect": "Sn on In's site", "site": ["In", "1d", 0, 0, 0.5]}, "method": {"name": "r²SCAN+rVV10 supercell at one k-point, searched from several starting structures in PBEsol, corrected for its size, and set against HSE06's band edges", "program": "VASP 6.6.1, with our DFT code for the band edges and the permittivity, and pydefect 0.10.1 for the correction", "known_error": "Twenty donors' levels were 0.15 eV from measured ones on average, but the seven deeper than 0.1 eV were 0.4 off and the worst 1.4; formation energies were 0.5 eV off for Schottky and Frenkel pairs, nearly all in halides, and a like calculation of neutral oxygen vacancies was 0.8 eV off."}, "notes": ["Charges from +1 to −1 were calculated, in a supercell of 48 atoms whose images lie 9.6 Å apart. There, at one mean-value k-point, away from Γ, VASP relaxed 13 defect structures with PBEsol, and then, with r²SCAN+rVV10, the best at each charge that the defect held. A relaxation stops, often at its first step in the second functional, once it is predicted to gain under 4 meV more in the first or 8 meV in the second, and that gain is counted. One that runs out of steps may have up to 50 meV left. The size correction (after Kumagai and Oba) uses a static permittivity of 11.1 to 11.6 by axis, from our DFT code's perturbation theory with r²SCAN. That functional gives this crystal a direct gap of only 0.35 eV, so the permittivity is a rough one, from a coarse k-mesh that avoids the points of high symmetry. Of two sites it is on the one that is lowest at a charge of +1, by 0.07 eV in PBEsol. Its other charges were started only there, and on another site its levels may differ.", "Only the nearest neighbours are listed, so longer bonds may be left out.", "The remaining notes are on the crystal's structure and ground state.", "The ground state's two gaps alone don't show whether spin–orbit coupling has inverted the bands.", "r²SCAN+rVV10 puts Cu's and Ag's filled d levels too high, so such a compound's gap is typically 0.6 to 1.1 eV too narrow, and can close.", "With spin–orbit coupling a gap in r²SCAN+rVV10 is usually too narrow, unless the bands are inverted, so it needn't be nearer the real one than the gap without."], "caution": "Some of these results are doubtful; see the notes after them.", "values": {"host_band_gap_eV": 0.72, "stable_charges": [1, 0], "further_charges_may_be_stable": true, "transition_levels": [{"charges": "+1/0", "above_valence_band_eV": null, "below_conduction_band_eV": null}], "formation_energy_with_fermi_level_at_valence_band_top_eV": {"+1": 0.1, "0": null}, "formation_energy_with_fermi_level_in_mid_gap_eV": 0.46, "growth_for_these_energies": {"favours_the_defect": "most", "chemical_potentials_from_elements_at_0_K_eV": {"Sn": -0.22, "In": -0.61}, "in_equilibrium_with": ["the phases into which the crystal would decompose, in its place", "elemental Ag", "solid InP from the Materials Project", "solid AgInTe₂ from the Materials Project", "solid SnTe from the Materials Project", "solid Ag₃SnP₇ from the Materials Project"]}}, "structure": {"cell": {"a": 4.301, "c": 12.629}, "sites": [["Ag", "1a", 0, 0, 0], ["In", "1d", 0, 0, 0.5], ["In", "2f", 0.5, 0.5, 0.2755], ["P", "2g", 0, 0.5, 0.3877], ["Te", "2g", 0, 0.5, 0.8642]], "relaxed_in": "r²SCAN+rVV10", "starting_structure": "a calculated one, made by putting other elements into a structure from the Materials Project or the Crystallography Open Database and relaxing it with the learned potential PET-OMat"}, "ground_state": {"method": "r²SCAN+rVV10", "program": "our DFT code", "energy_above_hull_meV_per_atom": 25, "magnetic_order": "none"}, "notes_on_the_results": {"notes": ["Aligned by the mean electrostatic potential, HSE06's valence-band top lies 0.27 eV below r²SCAN+rVV10's, and its conduction-band bottom 0.14 eV above r²SCAN+rVV10's, whose gap is 0.32 eV with the supercell's settings. These values leave out spin–orbit coupling, which narrows the ground state's gap by 0.12 eV. Unless it is said below, a deep level stays put while those edges move, so its depth changes by that edge's shift.", "The level (+1/0) isn't settled: at a charge of 0, not every starting structure settled in the search for a distortion that traps its electron. It isn't known whether the defect can turn negative.", "At a charge of +1, it has 4 P at 2.54 Å, where In had 4 P at 2.58 Å.", "These energies put the crystal 25 meV per atom above its competing phases of other formulas, which is within the functional's error, so it is taken as level with them, which narrows the chemical potentials' range or fixes them.", "These further numbers aren't settled. By r²SCAN+rVV10's own states, at +1, 0 and −1, (+1/0) lies 0.32 eV inside the conduction band. A carrier in a wide orbital is counted from its band edge there, and moves with it from r²SCAN to HSE06. The energy of so spread an electron depends on the cell. At its one k-point, the perfect crystal's lowest empty level lies 0.83 eV above the conduction-band bottom.", "These numbers aren't settled, and are only for information. With the Fermi level at the valence-band top, the formation energy came out at 0.81 eV or less at a charge of 0. A bound isn't a run's energy, but that of the next charge with a weakly bound carrier added.", "With the Fermi level at the valence-band top, the formation energy is 2.38 eV at a charge of −1. By these runs that charge is never stable, and in a larger cell the defect may not keep it."]}, "run_times": {"this_property": ["Our DFT code, r²SCAN single point, 2 runs (8 atoms): 6 s (36 k-points) and 9 s (144 k-points) on 4 vCPUs (AMD EPYC 9R45).", "Our DFT code, r²SCAN single point with band energies, 4 runs (8 atoms): from 10 s (100 k-points, bands at 3 k-points) to 29 s (100 k-points, bands at 78 k-points) on 4 vCPUs (Intel Xeon), summing to 65 s.", "Our DFT code, HSE06 single point with band energies (8 atoms, 147 k-points, bands at 4 k-points): 2.3 min on 16 vCPUs (AMD EPYC).", "Our DFT code, HSE06 single point (8 atoms, 147 k-points): 84 s on 16 vCPUs (Intel Xeon).", "Our DFT code, r²SCAN DFPT permittivity and Born charges with their ground state (8 atoms, 36 k-points): 3.2 min on 4 vCPUs (Intel Xeon 6975P-C).", "Our DFT code, r²SCAN DFPT Γ-point phonons with their ground state (8 atoms, 36 k-points): 26 min on 4 vCPUs (Intel Xeon Platinum 8375C).", "pydefect, finite-size charge corrections, 12 runs: 2 s each on 4 vCPUs (Intel Xeon), summing to 24 s.", "Its runs, timed or not, include those on the perfect crystal, and any on an element, but not those behind its hull of competing phases."]}}